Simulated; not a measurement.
{"formula": "Ti2MnIr2AuAl2", "space_group": "P-4m2", "property": "optical response and colour of a metal", "method": {"name": "r²SCAN", "program": "dft", "known_error": "In our tests on 21 metals, its reflectance near 633 nm missed the measured one by 4 percentage points in the median, but by 19 to 28 in copper, TiN and AuAl₂, and in an earlier test by 38 in VN."}, "notes": ["The spectrum is that of independent particles, without local fields or spin–orbit coupling. The free electrons' damping isn't calculated, but taken as 0.1 eV. The transitions between bands are smeared by 0.1 eV, and their lifetimes, which would smooth peaks and dips, are left out.", "A reflectance is a flat surface's at normal incidence, and the colour is that of its mirror reflection in daylight. They and ε are means over polarisations. The film is free-standing and has that mean ε, and the sunlight is AM1.5G. The sphere is far smaller than the wavelength, and a value for a range is a mean over photon energy.", "The lowest plasmon is taken as the first energy at which ε₁ rises through zero with an ε₂ under 2, or under 5 if that zero is sharp. The strongest peak of energy loss can lie far higher. Over 8 eV ε₁ often grazes zero, so the plasmon can be many eV wide, and another zero could have counted. Its energy hasn't been tested against measurement."], "values": {"unscreened_plasma_energy_of_free_electrons_eV": 3.34, "polarisation_of_plasmon_and_onset": "none, as they are those of the mean ε", "lowest_plasmon_eV": 18.91, "interband_onset_eV": null, "reflectance_percent": {"450 nm": 53, "550 nm": 54, "633 nm": 49, "650 nm": 48}, "permittivity_at_633_nm": {"ε1": 16, "ε2": 20}, "interband_ε2": {"0.5 eV": 33, "0.75 eV": 30, "1 eV": 19, "1.25 eV": 19, "1.5 eV": 21, "2 eV": 21, "3 eV": 21, "5 eV": 12}, "colour_CIELAB": {"L*": 78, "a*": -2, "b*": -1, "C*": 2}, "sunlight_absorbed_by_an_opaque_piece_percent": 49, "daylight_through_a_10_nm_film_percent": 17, "width_of_hyperbolic_range_eV": 0.0, "absorption_of_a_small_sphere_in_water_um2_per_um3": {"400 to 700 nm": 9.1, "700 to 1350 nm": 4.4}, "mean_interband_ε2_from_800_to_2500_nm": 24}, "structure": {"cell": {"a": 4.271, "c": 6.255}, "sites": [["Ti", "2g", 0, 0.5, 0.2319], ["Mn", "1a", 0, 0, 0], ["Ir", "1b", 0.5, 0.5, 0], ["Ir", "1d", 0, 0, 0.5], ["Au", "1c", 0.5, 0.5, 0.5], ["Al", "2g", 0, 0.5, 0.7601]], "relaxed_in": "r²SCAN", "starting_structure": "a calculated one from the Open Quantum Materials Database"}, "ground_state": {"method": "r²SCAN", "program": "dft", "energy_above_hull_meV_per_atom": 80, "magnetic_order": "none"}, "notes_on_the_results": {"notes": ["The free electrons' plasma energy is 3.34 eV (3.3 across c and 3.4 along c). The mean ε₁ first rises through zero at 0.56 eV, but with an ε₂ of 40 that is too damped to count as a plasmon. The lowest zero that is sharp, or has little loss, is the plasmon at 18.91 eV.", "Up to 8 eV, the mean ε₂ of the transitions between bands has local peaks of 33 at 0.6 eV and 26 at 2.2 eV. It is already over 1 at 0.3 eV, the lowest energy that is looked at, so no onset is given. A clear window, in which it stays under 1 just above the plasmon, is looked for only where the plasmon lies under 5 eV.", "The absorption of a small sphere of it in water has no strong, clear peak between 0.5 and 5 eV, but rises to 44 μm² per μm³ by 5 eV. The sphere's plasmon needs ε₁ near −3.5 and a small ε₂.", "From 3.09 eV to 4.08 eV, ε₁ is negative for one polarisation and positive for another, and that is the widest of several such stretches. But to count as hyperbolic it has to be larger in size than ε₂ in both, and no such range is 0.05 eV wide. Within that stretch it comes nearest at 3.92 eV, where ε is 1.5 + 14i across c and −1.6 + 12i along c."]}, "run_times": {"this_property": ["r²SCAN single point with independent-particle optics (8 atoms, 490 k-points, 245-point k-mesh for the optics, 111 bands, k·p interpolation between the k-points): 66 s on 4 vCPUs (AMD EPYC)."]}}